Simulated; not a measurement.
{"formula": "Hf3Zr2Sn", "space_group": "Cmmm", "property": "Bader charges", "method": {"name": "r²SCAN, with Bader's analysis of the density", "program": "our DFT code", "known_error": "In our tests on over 100 crystals, our DFT code's and VASP's mean charges of an element differed by 0.01 e in the median, and by about 0.3 e at most, in perchlorates, where our DFT code's match a calculation with all the electrons."}, "notes": ["Sites are numbered by element in the order of the structure's list, and are given only where an element's atoms differ by 0.05 e or more.", "A Bader charge is not an oxidation state: in a salt it's usually smaller, and in an alloy it also counts how the atoms share the space.", "Our own script averages the atoms' charges, and gives any maximum of the density on a bond between two like atoms of a non-metal or metalloid to those atoms.", "Electrons between the atoms, as in an electride, count as an atom's unless the density has a maximum there.", "The values leave out spin–orbit coupling."], "structure": {"cell": {"a": 4.369, "b": 14.179, "c": 4.312}, "sites": [["Hf", "2a", 0, 0, 0], ["Hf", "4i", 0, 0.3324, 0], ["Zr", "4j", 0, 0.1688, 0.5], ["Sn", "2c", 0.5, 0, 0.5]], "relaxed_in": "r²SCAN", "starting_structure": "a calculated one from the Alexandria database"}, "values": {"mean_charges_e": {"Hf": 0.19, "Zr": 0.49, "Sn": -1.55}, "charges_of_unlike_sites_e": {"Hf1": 0.41, "Hf2": 0.08}, "mean_basin_volumes_Å3": {"Hf": 21.7, "Zr": 19.5, "Sn": 29.6}}, "ground_state": {"method": "r²SCAN", "program": "our DFT code", "energy_above_hull_meV_per_atom": 91, "magnetic_order": "none"}, "run_times": {"this_property": ["Our DFT code, r²SCAN single point with Bader charges (6 atoms, 672 k-points): 77 s on 4 vCPUs (Intel Xeon)."]}}